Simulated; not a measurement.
{"material": "amorphous Al₁O₁.₂₉N₀.₁₄ on monolayer MoTe₂", "family": "amorphous insulators on monolayer channels", "design": {"channel": "MoTe2", "host": "Al", "guest": null, "share": 0.5, "nitrogen": 0.1}, "what": "one periodic stack of amorphous Al₁O₁.₂₉N₀.₁₄ and monolayer MoTe₂, with two interfaces", "formula": "Al71Mo12H8N11O94Te24", "method": "A stack is periodic, with one perfect trigonal prismatic sheet of 12 formula units between the two faces of a film of the insulator. The film was melted and quenched alone by the learned potential PET-MAD, with every mass set to 25 u, and four hydrogens on each face, which extra anions balance (two H₂O in an oxide). Restraints kept it within 21 Å, the anions apart, and each hydrogen on an anion near its face. That potential, with D3's dispersion, laid the sheet on the film and set the stack's height. Then r²SCAN+rVV10 relaxed its atoms for up to about eight steps at Γ, and r²SCAN at one other k-point lined up the sheet and the film's middle by the potentials at their atoms. The insulator's edges are medians over 6 cells of the glass alone, which PET-MAD quenched and r²SCAN relaxed. They are from PBE0 with 1/ε∞ of exact exchange, in one snapshot of PET-MAD's zero-point and 300 K vibrations. The sheet is cut from the 2H crystal, as r²SCAN+rVV10 relaxes that. Its edges are the free sheet's in HSE06, each moved as spin–orbit coupling moves r²SCAN's. The code is our DFT code, but for the crystal, the spin–orbit shifts and the glass's ε∞, which are VASP's.", "check_against_measurements": {"summary": "This method failed its check, against 20 barriers for holes by photoemission on MoS₂ and WS₂ of one or more layers. A change of insulator was 1.31 eV off (root mean square), where 0.5 was allowed and predicting no change gives 1.28. The values were 1.0 eV off, and the worst, one each of TiO₂ and ZnO, 2.5 eV. Three changes of channel on silica were 0.95 eV off, against 0.57. Six conduction edges by internal photoemission were from 0.4 eV too low to 1.4 eV too high. These figures are from before hydrogen was tethered to the anions in the melt. The channel's gap, which the barrier for electrons subtracts, is unchecked, as are the density, the permittivity and the bonds.", "properties": {}}, "caveats": ["The barriers rest on the dipoles of the film's faces, which the potential and the assumed amount of hydrogen set, and the standard errors leave that out. The potential feels no long-range field, and nothing keeps a film unpolarised. So a stack's barriers are for the film's middle, between faces whose own can differ by 2 eV. An insulator that is grown on a sheet may meet it quite differently, and its screening of the sheet's gap isn't included.", "A stack has a gap if r²SCAN gives it over 0.3 eV at its one k-point. The others are averaged in, and the mean is unsound if they are the majority.", "By our own rule, a cell is partly crystallised if its cations' strongest Bragg peak is over half a perfect crystal's. Glassy ones have 0.15 to 0.4 of it, and some lie between.", "The hybrid's gaps of these glasses can miss those of real films by about 2 eV either way. Silica's is 9.9 eV against a measured 8.9 (Afanas'ev and Stesmans, 2000).", "The quick quench leaves defects in some films, such as molecules of water, or silicon with under four anions."], "this_stack": {"electron_barrier_ev": 1.947, "hole_barrier_ev": 3.158, "r2scan_gap_at_one_k_point_ev": 1.415}, "mean_of_all_stacks": {"electron_barrier_ev": 1.384, "hole_barrier_ev": 3.723, "percent_with_a_gap": 100.0}, "partly_crystallised": false, "strongest_bragg_peak_of_the_cations": 0.141, "closest_pair_across_without_hydrogen": {"atoms": "Te–O", "angstrom": 3.28}, "hydrogens_on_no_anion": 0, "quench_ps": 14.4, "structure_from_learned_potential": {"lattice_angstrom": [[12.271, 0.0, 0.0], [-6.135, 10.627, 0.0], [0.0, 0.0, 27.161]], "sites_fractional": [["Mo", 0.1594, 0.6716, 0.0647], ["Te", 0.8267, 0.3387, 0.9989], ["Te", 0.8245, 0.3374, 0.1313], ["Mo", 0.3259, 0.0047, 0.0645], ["Te", 0.9917, 0.6709, 0.9987], ["Te", 0.9931, 0.6715, 0.1309], ["Mo", 0.1588, 0.1712, 0.0648], ["Te", 0.8247, 0.8367, 0.9998], ["Te", 0.8255, 0.8379, 0.1309], ["Mo", 0.3253, 0.5047, 0.0647], ["Te", 0.9922, 0.1737, 0.9997], ["Te", 0.9926, 0.1713, 0.1309], ["Mo", 0.4927, 0.8386, 0.0646], ["Te", 0.1581, 0.504, 0.9986], ["Te", 0.1602, 0.5062, 0.1314], ["Mo", 0.492, 0.3372, 0.0646], ["Te", 0.1582, 0.0042, 0.9987], ["Te", 0.1596, 0.0048, 0.1308], ["Mo", 0.6579, 0.6706, 0.0651], ["Te", 0.325, 0.3372, 0.9985], ["Te", 0.3251, 0.3378, 0.131], ["Mo", 0.8255, 0.0054, 0.0651], ["Te", 0.4921, 0.6709, 0.9986], ["Te", 0.4918, 0.6718, 0.1308], ["Mo", 0.6593, 0.171, 0.0645], ["Te", 0.3254, 0.838, 0.9981], ["Te", 0.326, 0.8383, 0.1304], ["Mo", 0.8258, 0.5047, 0.0652], ["Te", 0.4927, 0.1707, 0.998], ["Te", 0.4923, 0.1707, 0.1304], ["Mo", 0.9929, 0.8381, 0.0651], ["Te", 0.6592, 0.5041, 0.9989], ["Te", 0.6581, 0.5041, 0.131], ["Mo", 0.9926, 0.3396, 0.0658], ["Te", 0.6596, 0.0045, 0.9983], ["Te", 0.6589, 0.0047, 0.1311], ["O", 0.6441, 0.1381, 0.6773], ["O", 0.3561, 0.1836, 0.8339], ["O", 0.211, 0.7776, 0.6113], ["O", 0.2807, 0.2006, 0.4146], ["Al", 0.3005, 0.5908, 0.5132], ["Al", 0.6903, 0.3448, 0.3563], ["Al", 0.104, 0.9943, 0.6813], ["Al", 0.1165, 0.8112, 0.6484], ["Al", 0.0455, 0.0416, 0.851], ["O", 0.6813, 0.3985, 0.65], ["Al", 0.6249, 0.8331, 0.5975], ["Al", 0.6718, 0.4932, 0.7016], ["O", 0.0331, 0.0766, 0.3585], ["N", 0.0527, 0.6412, 0.4169], ["N", 0.0716, 0.6311, 0.7691], ["O", 0.7319, 0.6481, 0.6669], ["Al", 0.1514, 0.9576, 0.5347], ["Al", 0.1763, 0.6156, 0.6089], ["O", 0.0965, 0.8027, 0.5276], ["N", 0.0408, 0.2905, 0.341], ["O", 0.8063, 0.2985, 0.3297], ["Al", 0.5171, 0.561, 0.5725], ["Al", 0.3892, 0.4549, 0.7448], ["O", 0.0437, 0.5507, 0.5716], ["O", 0.9141, 0.2948, 0.5144], ["O", 0.5322, 0.5214, 0.7116], ["O", 0.7051, 0.1978, 0.8926], ["O", 0.4971, 0.8527, 0.6132], ["O", 0.47, 0.4266, 0.254], ["O", 0.8733, 0.0852, 0.5378], ["Al", 0.8446, 0.7489, 0.6226], ["Al", 0.372, 0.2404, 0.3611], ["Al", 0.1838, 0.6116, 0.4288], ["Al", 0.5199, 0.085, 0.5463], ["Al", 0.7834, 0.2524, 0.8369], ["Al", 0.6057, 0.0931, 0.7417], ["O", 0.2477, 0.4637, 0.2758], ["O", 0.3261, 0.1175, 0.3197], ["N", 0.0683, 0.6773, 0.8619], ["Al", 0.9235, 0.9158, 0.3429], ["O", 0.5899, 0.6454, 0.4415], ["Al", 0.3824, 0.1731, 0.4574], ["O", 0.301, 0.7722, 0.714], ["Al", 0.0967, 0.7888, 0.812], ["Al", 0.7766, 0.0238, 0.279], ["N", 0.4425, 0.0199, 0.6058], ["O", 0.8796, 0.6641, 0.5834], ["O", 0.1678, 0.5494, 0.6642], ["O", 0.3438, 0.5738, 0.7433], ["O", 0.1819, 0.2029, 0.2717], ["O", 0.1293, 0.9575, 0.8457], ["O", 0.6602, 0.0841, 0.5646], ["O", 0.354, 0.7035, 0.464], ["Al", 0.5968, 0.3137, 0.502], ["N", 0.463, 0.3414, 0.4859], ["Al", 0.7533, 0.379, 0.7638], ["Al", 0.3663, 0.8472, 0.5833], ["O", 0.2129, 0.2632, 0.5542], ["O", 0.9004, 0.1786, 0.2633], ["O", 0.6768, 0.212, 0.7875], ["O", 0.5816, 0.8048, 0.5254], ["O", 0.133, 0.2058, 0.8319], ["Al", 0.2941, 0.5536, 0.8074], ["O", 0.8401, 0.3685, 0.716], ["N", 0.851, 0.1285, 0.4228], ["O", 0.9009, 0.9734, 0.8125], ["O", 0.9875, 0.0357, 0.9094], ["O", 0.5681, 0.7764, 0.7119], ["Al", 0.7171, 0.9283, 0.704], ["O", 0.5259, 0.1508, 0.4828], ["Al", 0.9354, 0.3154, 0.298], ["O", 0.0306, 0.6741, 0.6814], ["O", 0.1475, 0.5077, 0.485], ["O", 0.2518, 0.9011, 0.7898], ["N", 0.6501, 0.6075, 0.3415], ["Al", 0.8909, 0.828, 0.4356], ["Al", 0.8783, 0.9445, 0.5436], ["Al", 0.4222, 0.7502, 0.7409], ["O", 0.7018, 0.4408, 0.4668], ["O", 0.3782, 0.3731, 0.3337], ["O", 0.0697, 0.0392, 0.7374], ["O", 0.0864, 0.2855, 0.7441], ["O", 0.1315, 0.1411, 0.6545], ["O", 0.8165, 0.8702, 0.7155], ["O", 0.8479, 0.2883, 0.6135], ["Al", 0.6203, 0.7059, 0.3797], ["O", 0.8148, 0.8558, 0.4884], ["Al", 0.6011, 0.5079, 0.4681], ["O", 0.8628, 0.4132, 0.8212], ["Al", 0.3627, 0.3546, 0.5341], ["N", 0.9448, 0.7846, 0.3562], ["Al", 0.9317, 0.1771, 0.4832], ["O", 0.3519, 0.442, 0.8122], ["Al", 0.1669, 0.4639, 0.3281], ["O", 0.6667, 0.4043, 0.2951], ["Al", 0.1523, 0.1338, 0.5902], ["O", 0.5529, 0.6695, 0.6191], ["O", 0.8914, 0.1954, 0.8253], ["Al", 0.1448, 0.632, 0.7102], ["O", 0.4273, 0.9904, 0.8555], ["O", 0.9993, 0.8627, 0.6457], ["Al", 0.0773, 0.7621, 0.374], ["O", 0.4467, 0.0926, 0.7368], ["O", 0.0735, 0.1966, 0.4551], ["O", 0.0424, 0.4763, 0.2869], ["O", 0.3931, 0.726, 0.8126], ["Al", 0.7877, 0.0297, 0.8086], ["O", 0.4273, 0.2206, 0.6562], ["O", 0.0397, 0.9474, 0.4431], ["Al", 0.5449, 0.3237, 0.6142], ["Al", 0.2974, 0.0244, 0.8331], ["O", 0.4838, 0.9913, 0.3514], ["Al", 0.5495, 0.4487, 0.3188], ["O", 0.5881, 0.9647, 0.442], ["Al", 0.5613, 0.9199, 0.3258], ["O", 0.8167, 0.6632, 0.4358], ["O", 0.3034, 0.6702, 0.5663], ["O", 0.7074, 0.9666, 0.6422], ["Al", 0.7155, 0.9621, 0.4035], ["Al", 0.3118, 0.3704, 0.2767], ["O", 0.5755, 0.8187, 0.3691], ["O", 0.1273, 0.4577, 0.8237], ["O", 0.6648, 0.214, 0.3998], ["Al", 0.5327, 0.0724, 0.4202], ["Al", 0.9501, 0.6503, 0.7384], ["Al", 0.3267, 0.9274, 0.7323], ["Al", 0.9293, 0.9052, 0.7596], ["O", 0.6466, 0.9567, 0.8418], ["Al", 0.5906, 0.0222, 0.628], ["Al", 0.7995, 0.6324, 0.3649], ["Al", 0.1508, 0.2047, 0.7182], ["O", 0.7925, 0.5445, 0.7467], ["Al", 0.6004, 0.6669, 0.6815], ["Al", 0.0539, 0.2885, 0.8053], ["Al", 0.785, 0.1918, 0.3774], ["O", 0.4243, 0.9195, 0.522], ["O", 0.5944, 0.3513, 0.7407], ["Al", 0.8812, 0.5554, 0.4397], ["N", 0.2294, 0.9547, 0.6834], ["O", 0.9214, 0.533, 0.4997], ["Al", 0.0262, 0.5375, 0.8246], ["Al", 0.6595, 0.7348, 0.4967], ["Al", 0.3421, 0.0606, 0.6362], ["Al", 0.0276, 0.153, 0.2991], ["Al", 0.4844, 0.8458, 0.4858], ["Al", 0.7666, 0.3044, 0.6621], ["O", 0.7799, 0.8361, 0.5881], ["Al", 0.9851, 0.6532, 0.5469], ["Al", 0.2943, 0.2722, 0.8114], ["Al", 0.012, 0.1872, 0.3939], ["Al", 0.4429, 0.2329, 0.7237], ["O", 0.9781, 0.7931, 0.7693], ["O", 0.389, 0.07, 0.4112], ["O", 0.8921, 0.9793, 0.2888], ["Al", 0.4902, 0.8952, 0.8249], ["O", 0.2243, 0.5539, 0.3787], ["O", 0.7289, 0.0448, 0.3438], ["N", 0.3181, 0.2783, 0.7409], ["Al", 0.3406, 0.9998, 0.35], ["O", 0.5392, 0.3317, 0.3691], ["O", 0.633, 0.5979, 0.5265], ["O", 0.0371, 0.0052, 0.5521], ["O", 0.2341, 0.0474, 0.5895], ["O", 0.8069, 0.4942, 0.3784], ["O", 0.793, 0.867, 0.392], ["O", 0.3841, 0.5129, 0.5311], ["Al", 0.8219, 0.1904, 0.5662], ["O", 0.247, 0.0805, 0.4934], ["O", 0.7332, 0.0378, 0.7482], ["O", 0.6196, 0.9266, 0.267], ["O", 0.2175, 0.8524, 0.3469], ["Al", 0.1474, 0.1021, 0.45], ["Al", 0.0056, 0.4597, 0.5181], ["O", 0.5834, 0.2617, 0.5628], ["O", 0.473, 0.4063, 0.5881], ["O", 0.4901, 0.9255, 0.7596], ["H", 0.2184, 0.1502, 0.2834], ["H", 0.51, 0.4673, 0.2236], ["H", 0.0863, 0.5072, 0.256], ["H", 0.6553, 0.3621, 0.2642], ["H", 0.4976, 0.0617, 0.8718], ["H", 0.0494, 0.6863, 0.8974], ["H", 0.9107, 0.9599, 0.9171], ["H", 0.6995, 0.1201, 0.902]]}, "structure_after_r2scan": {"lattice_angstrom": [[12.271, 0.0, 0.0], [-6.135, 10.627, 0.0], [0.0, 0.0, 27.161]], "sites_fractional": [["Mo", 0.1572, 0.7014, 0.0742], ["Te", 0.825, 0.3689, 0.0078], ["Te", 0.8249, 0.3676, 0.1406], ["Mo", 0.3252, 0.0354, 0.0741], ["Te", 0.991, 0.7009, 0.0077], ["Te", 0.9918, 0.7022, 0.1407], ["Mo", 0.156, 0.1993, 0.0728], ["Te", 0.8225, 0.8661, 0.0087], ["Te", 0.8245, 0.8689, 0.1401], ["Mo", 0.3246, 0.5361, 0.0742], ["Te", 0.9907, 0.2027, 0.0067], ["Te", 0.9929, 0.2013, 0.1396], ["Mo", 0.4913, 0.867, 0.0746], ["Te", 0.1575, 0.5351, 0.0078], ["Te", 0.1576, 0.5352, 0.1405], ["Mo", 0.4907, 0.3663, 0.074], ["Te", 0.1583, 0.0332, 0.0069], ["Te", 0.1576, 0.0347, 0.1399], ["Mo", 0.6552, 0.7006, 0.0748], ["Te", 0.3245, 0.3684, 0.0076], ["Te", 0.3215, 0.3659, 0.1389], ["Mo", 0.8255, 0.0363, 0.0737], ["Te", 0.4909, 0.7015, 0.0078], ["Te", 0.49, 0.7009, 0.1415], ["Mo", 0.6575, 0.2022, 0.074], ["Te", 0.3248, 0.8678, 0.0081], ["Te", 0.3247, 0.8683, 0.1405], ["Mo", 0.8257, 0.5353, 0.0746], ["Te", 0.4911, 0.201, 0.0072], ["Te", 0.4911, 0.201, 0.1407], ["Mo", 0.9916, 0.8676, 0.0739], ["Te", 0.658, 0.5347, 0.0084], ["Te", 0.6573, 0.534, 0.14], ["Mo", 0.9916, 0.368, 0.0742], ["Te", 0.6572, 0.0345, 0.0081], ["Te", 0.6589, 0.0359, 0.14], ["O", 0.6435, 0.1298, 0.676], ["O", 0.3572, 0.1772, 0.8324], ["O", 0.2113, 0.7711, 0.6099], ["O", 0.2824, 0.1937, 0.4116], ["Al", 0.3002, 0.5849, 0.5105], ["Al", 0.6929, 0.3391, 0.3522], ["Al", 0.1023, 0.9868, 0.6802], ["Al", 0.1172, 0.8044, 0.6475], ["Al", 0.0444, 0.0357, 0.8535], ["O", 0.6805, 0.3917, 0.6484], ["Al", 0.6248, 0.8263, 0.5963], ["Al", 0.672, 0.4863, 0.7003], ["O", 0.0338, 0.0713, 0.3549], ["N", 0.0531, 0.6354, 0.4144], ["N", 0.0729, 0.6256, 0.7687], ["O", 0.7312, 0.6421, 0.6656], ["Al", 0.1524, 0.9533, 0.5336], ["Al", 0.1764, 0.6092, 0.6069], ["O", 0.0952, 0.7976, 0.5264], ["N", 0.0384, 0.2836, 0.337], ["O", 0.8052, 0.2911, 0.325], ["Al", 0.5155, 0.554, 0.5706], ["Al", 0.3883, 0.4476, 0.744], ["O", 0.0436, 0.5447, 0.5694], ["O", 0.9143, 0.2892, 0.5117], ["O", 0.5307, 0.5135, 0.7103], ["O", 0.7087, 0.1988, 0.8932], ["O", 0.4972, 0.8462, 0.6109], ["O", 0.4732, 0.4254, 0.2523], ["O", 0.8725, 0.0791, 0.5348], ["Al", 0.8441, 0.7416, 0.6211], ["Al", 0.3719, 0.232, 0.3574], ["Al", 0.1843, 0.6065, 0.426], ["Al", 0.5191, 0.0788, 0.5443], ["Al", 0.783, 0.2464, 0.8366], ["Al", 0.6058, 0.0863, 0.741], ["O", 0.2505, 0.46, 0.2738], ["O", 0.3235, 0.1073, 0.317], ["N", 0.0641, 0.6681, 0.8621], ["Al", 0.9264, 0.9088, 0.3394], ["O", 0.5908, 0.6398, 0.4391], ["Al", 0.383, 0.166, 0.4549], ["O", 0.3011, 0.7664, 0.7137], ["Al", 0.0967, 0.7785, 0.8115], ["Al", 0.7759, 0.0138, 0.275], ["N", 0.4419, 0.0134, 0.604], ["O", 0.8772, 0.6558, 0.5814], ["O", 0.1677, 0.5442, 0.6626], ["O", 0.3431, 0.5674, 0.7424], ["O", 0.1816, 0.1983, 0.2683], ["O", 0.1293, 0.9533, 0.8477], ["O", 0.6599, 0.0782, 0.5625], ["O", 0.3535, 0.6979, 0.4613], ["Al", 0.5969, 0.3083, 0.5003], ["N", 0.4617, 0.334, 0.4837], ["Al", 0.7536, 0.3719, 0.7626], ["Al", 0.3664, 0.8411, 0.5813], ["O", 0.2113, 0.2569, 0.5527], ["O", 0.8994, 0.1695, 0.2598], ["O", 0.6762, 0.205, 0.787], ["O", 0.5806, 0.7989, 0.523], ["O", 0.1328, 0.1994, 0.8322], ["Al", 0.2944, 0.5472, 0.8067], ["O", 0.8383, 0.3594, 0.7145], ["N", 0.8524, 0.1237, 0.4194], ["O", 0.9016, 0.9678, 0.8133], ["O", 0.9867, 0.0354, 0.9116], ["O", 0.5682, 0.7701, 0.7106], ["Al", 0.7185, 0.9225, 0.7033], ["O", 0.5277, 0.1459, 0.4802], ["Al", 0.9341, 0.3079, 0.293], ["O", 0.0319, 0.6682, 0.6809], ["O", 0.147, 0.5015, 0.4823], ["O", 0.25, 0.8958, 0.7894], ["N", 0.6504, 0.5998, 0.3395], ["Al", 0.8901, 0.8236, 0.434], ["Al", 0.878, 0.9388, 0.5418], ["Al", 0.4229, 0.7443, 0.7405], ["O", 0.7008, 0.4368, 0.4651], ["O", 0.3774, 0.365, 0.3307], ["O", 0.071, 0.032, 0.737], ["O", 0.0844, 0.2768, 0.7443], ["O", 0.1294, 0.1342, 0.6539], ["O", 0.8186, 0.8662, 0.7161], ["O", 0.8462, 0.2802, 0.6116], ["Al", 0.6205, 0.6992, 0.3769], ["O", 0.8144, 0.8495, 0.4867], ["Al", 0.5972, 0.5, 0.4664], ["O", 0.8624, 0.4066, 0.8194], ["Al", 0.3607, 0.3471, 0.532], ["N", 0.9466, 0.7763, 0.3503], ["Al", 0.9323, 0.1716, 0.4801], ["O", 0.3522, 0.4356, 0.8113], ["Al", 0.1652, 0.4568, 0.3248], ["O", 0.6661, 0.3962, 0.2918], ["Al", 0.1511, 0.1286, 0.5895], ["O", 0.5525, 0.6625, 0.6173], ["O", 0.8906, 0.1888, 0.8249], ["Al", 0.1457, 0.6255, 0.7095], ["O", 0.4254, 0.9827, 0.8552], ["O", 0.9989, 0.8547, 0.6442], ["Al", 0.078, 0.7542, 0.37], ["O", 0.4471, 0.086, 0.7354], ["O", 0.0741, 0.1901, 0.4518], ["O", 0.0421, 0.4688, 0.2826], ["O", 0.394, 0.7189, 0.8122], ["Al", 0.7879, 0.0234, 0.8082], ["O", 0.4272, 0.2142, 0.6553], ["O", 0.0392, 0.9422, 0.4392], ["Al", 0.5436, 0.3171, 0.6128], ["Al", 0.2947, 0.0171, 0.8337], ["O", 0.4868, 0.9865, 0.3486], ["Al", 0.5503, 0.4419, 0.3154], ["O", 0.5889, 0.9587, 0.439], ["Al", 0.5618, 0.913, 0.3225], ["O", 0.8214, 0.6605, 0.4323], ["O", 0.3026, 0.6639, 0.5638], ["O", 0.7074, 0.9589, 0.6411], ["Al", 0.7167, 0.9564, 0.4003], ["Al", 0.3138, 0.366, 0.2733], ["O", 0.5771, 0.8127, 0.3662], ["O", 0.1278, 0.4511, 0.8231], ["O", 0.6678, 0.209, 0.3966], ["Al", 0.5355, 0.0679, 0.4171], ["Al", 0.9508, 0.6446, 0.7378], ["Al", 0.3261, 0.9217, 0.732], ["Al", 0.9311, 0.8997, 0.7604], ["O", 0.6468, 0.9509, 0.8414], ["Al", 0.5907, 0.0156, 0.6262], ["Al", 0.801, 0.6263, 0.362], ["Al", 0.1494, 0.1972, 0.718], ["O", 0.7932, 0.5377, 0.7452], ["Al", 0.5983, 0.6589, 0.6801], ["Al", 0.0535, 0.2812, 0.8056], ["Al", 0.787, 0.1863, 0.3732], ["O", 0.424, 0.9137, 0.5198], ["O", 0.5944, 0.3446, 0.7395], ["Al", 0.8821, 0.5509, 0.4373], ["N", 0.2289, 0.9483, 0.6822], ["O", 0.9221, 0.5283, 0.4973], ["Al", 0.0258, 0.5306, 0.8241], ["Al", 0.6583, 0.7289, 0.4945], ["Al", 0.3418, 0.0543, 0.635], ["Al", 0.0256, 0.1454, 0.2954], ["Al", 0.4842, 0.8407, 0.4832], ["Al", 0.7658, 0.2964, 0.6605], ["O", 0.7799, 0.8295, 0.5863], ["Al", 0.9843, 0.6469, 0.545], ["Al", 0.2935, 0.2648, 0.8109], ["Al", 0.013, 0.1814, 0.3903], ["Al", 0.4424, 0.2261, 0.7229], ["O", 0.9783, 0.786, 0.7696], ["O", 0.3906, 0.0634, 0.4085], ["O", 0.8928, 0.9717, 0.2856], ["Al", 0.49, 0.8885, 0.8247], ["O", 0.2213, 0.5459, 0.3759], ["O", 0.7299, 0.0378, 0.3404], ["N", 0.3173, 0.2715, 0.7402], ["Al", 0.3424, 0.9922, 0.3473], ["O", 0.5396, 0.3216, 0.3635], ["O", 0.631, 0.592, 0.5244], ["O", 0.0368, 0.9993, 0.5508], ["O", 0.2352, 0.0442, 0.588], ["O", 0.8075, 0.4875, 0.3764], ["O", 0.7946, 0.8607, 0.3893], ["O", 0.3831, 0.5063, 0.5288], ["Al", 0.8213, 0.1847, 0.5634], ["O", 0.2463, 0.0729, 0.4907], ["O", 0.7328, 0.0313, 0.7476], ["O", 0.6184, 0.9172, 0.2637], ["O", 0.2209, 0.8434, 0.3446], ["Al", 0.1485, 0.0958, 0.4468], ["Al", 0.0056, 0.4544, 0.5156], ["O", 0.5794, 0.2539, 0.5609], ["O", 0.4714, 0.3992, 0.5862], ["O", 0.4896, 0.9188, 0.7594], ["H", 0.217, 0.1443, 0.2789], ["H", 0.5155, 0.4589, 0.2214], ["H", 0.084, 0.5036, 0.2516], ["H", 0.7225, 0.4303, 0.2643], ["H", 0.4954, 0.0542, 0.8715], ["H", 0.0448, 0.6781, 0.8973], ["H", 0.8991, 0.9755, 0.9167], ["H", 0.7042, 0.1229, 0.9053]]}, "definitions": "The barrier for holes is the channel's valence edge less the insulator's, and that for electrons is the insulator's conduction edge less the channel's. By our own rule, the glass's valence edge passes over one filled level for every 20 anions, which in oxides usually puts it 0.2 to 0.7 eV under the highest, and with nitrogen can put it further. Its conduction edge passes over up to as many empty levels that are spread over fewer than ten atoms.", "run_times": ["r²SCAN and HSE06 on the channel in our DFT code, 2 runs (3 to 12 atoms): 17 to 235 s each on 16 vCPUs (AMD EPYC, Intel Xeon).", "melt, quench and vibrations of the glass with PET-MAD, 6 runs (124 atoms): 1,336 to 3,092 s each on 4 vCPUs (AMD EPYC, Intel Xeon).", "r²SCAN relaxation of the glass in our DFT code, 6 runs (124 atoms): 96 to 401 s each on 16 vCPUs (AMD EPYC, Intel Xeon).", "levels of the glass in our DFT code, once with HSE06 and twice with dielectric-dependent PBE0, 6 runs (124 atoms): 102 to 258 s each on 16 vCPUs (AMD EPYC, Intel Xeon).", "melt and quench of the film with PET-MAD, 16 runs (184 atoms): 1,417 to 3,741 s each on 4 vCPUs (AMD EPYC, Intel Xeon).", "relaxation of the sheet on the film with PET-MAD and D3, 16 runs (220 atoms): 373 to 1,086 s each on 4 vCPUs (AMD EPYC, Intel Xeon).", "r²SCAN+rVV10 relaxation of the stack in our DFT code, 16 runs (220 atoms): 95 to 338 s each on 16 vCPUs (AMD EPYC, Intel Xeon)."]}